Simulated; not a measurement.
{"formula": "Ga2Te3", "space_group": "Cc", "property": "point defect", "of": {"defect": "O on Te's site", "site": ["Te", "4a", 0.1275, 0.4176, 0.3581]}, "method": {"name": "r²SCAN+rVV10 supercell at one k-point, searched from several starting structures in PBEsol, corrected for its size, and set against HSE06's band edges", "program": "VASP 6.6.1, with our DFT code for the band edges and the permittivity, and pydefect 0.10.1 for the correction", "known_error": "This sort of defect wasn't checked systematically, but donors' levels deeper than 0.1 eV were 0.4 eV from measured ones on average, and anion vacancies' 0.6 eV; formation energies were 0.5 eV off for Schottky and Frenkel pairs, nearly all in halides, and a like calculation of neutral oxygen vacancies was 0.8 eV off."}, "notes": ["Charges from +2 to −2 were calculated, in a supercell of 50 atoms whose images lie 11.7 Å apart. There, at one mean-value k-point, away from Γ, VASP relaxed 19 defect structures with PBEsol, and then, with r²SCAN+rVV10, the best at each charge that the defect held. A relaxation stops, often at its first step in the second functional, once it is predicted to gain under 4 meV more in the first or 8 meV in the second, and that gain is counted. One that runs out of steps may have up to 50 meV left. The size correction (after Kumagai and Oba) uses a static permittivity of 12.0 to 15.3 by axis. Of three sites it is on the one that is lowest at a charge of 0, by 0.20 and 0.34 eV in PBEsol. Its other charges were started only there, and on another site its levels may differ.", "O₂ is taken as no richer than at 1000 K and 1 bar, and all else is at 0 K.", "The remaining notes are on the crystal's structure and ground state.", "Without spin–orbit coupling, a narrow gap in r²SCAN+rVV10 of a compound of Sb, Te, Hg or Tl can be too wide as well as too narrow.", "With spin–orbit coupling a gap in r²SCAN+rVV10 is usually too narrow, so it needn't be nearer the real one than the gap without."], "caution": "Some of these results are doubtful; see the notes after them.", "structure": {"cell": {"a": 7.231, "b": 12.634, "c": 7.21, "beta": 108.83}, "sites": [["Ga", "4a", 0, 0.0866, 0], ["Ga", "4a", 0.0283, 0.2497, 0.5032], ["Te", "4a", 0.1275, 0.4176, 0.3581], ["Te", "4a", 0.1384, 0.2637, 0.8915], ["Te", "4a", 0.1697, 0.0772, 0.3873]], "relaxed_in": "r²SCAN+rVV10", "starting_structure": "a calculated one from the Materials Project"}, "values": {"host_band_gap_eV": 1.35, "stable_charges": [0, -2], "transition_levels": [{"charges": "0/-2", "above_valence_band_eV": 1.17, "below_conduction_band_eV": 0.18}], "formation_energy_with_fermi_level_at_valence_band_top_eV": {"0": 1.16, "-1": 2.62, "-2": 3.5}, "formation_energy_with_fermi_level_in_mid_gap_eV": 1.16, "growth_for_these_energies": {"favours_the_defect": "most", "chemical_potentials_from_elements_at_0_K_eV": {"O": -3.14, "Te": -0.19}, "in_equilibrium_with": ["solid Ga₂O₃ from the Materials Project"]}, "capture_of_a_carrier": {"charge_before": -2, "captures": "hole", "zero_phonon_line_eV": 0.88, "relaxation_energy_eV": 0.3, "mean_phonon_energy_meV": 19, "huang_rhys_factor": 15.8, "classical_barrier_to_nonradiative_capture_eV": 0.28, "emission_peak_if_radiative_eV": 0.58, "emission_width_at_300_K_eV": 0.3}}, "ground_state": {"method": "r²SCAN+rVV10", "program": "our DFT code", "energy_above_hull_meV_per_atom": 0, "magnetic_order": "none"}, "notes_on_the_results": {"notes": ["Aligned by the mean electrostatic potential, HSE06's valence-band top lies 0.21 eV below r²SCAN+rVV10's, and its conduction-band bottom 0.21 eV above r²SCAN+rVV10's, whose gap is 0.93 eV with the supercell's settings. These values leave out spin–orbit coupling, which narrows the ground state's gap by 0.16 eV. Unless it is said below, a deep level stays put while those edges move, so its depth changes by that edge's shift.", "The level (0/−2) takes more than one electron at once (negative U), and there the charge −1 lies 0.29 eV higher.", "At a charge of 0, it has 2 Ga at 1.82 Å, where Te had 2 Ga at 2.56 Å, and lies 0.9 Å off the site. At a charge of −2, it has 2 Ga at 1.78 to 1.84 Å, where Te had 2 Ga at 2.56 Å, and lies 0.8 Å off the site, and one Ga atom has moved 2.0 Å off its site.", "At a charge of −2 the defect can capture a hole from the valence-band top, which frees 0.88 eV. The atoms then move, by 5.5 amu^½ Å in mass-weighted distance, and give 0.30 eV to phonons, so the emission peaks at 0.58 eV. Of that relaxation, 0.04 eV is the correction for the cell's size, mostly for the ions' polarisation beyond it. The motion and its forces are only those within the cell. By the forces that set off that motion, the phonons' mean energy is 19 meV, and so the Huang–Rhys factor is 16. That makes the band 0.18 eV wide at half its height in the cold, and 0.30 eV at 300 K. The two states' parabolas cross 0.28 eV up, which is the classical barrier to capture without light. Any error in HSE06's gap passes into these energies. This capture is at the level (−1/−2), 0.88 eV above the valence-band top and 0.47 eV below the conduction-band bottom. That isn't among the levels above, since the state at a charge of −1 misses being stable by 0.29 eV where it comes nearest. In that state, with one unpaired electron and 53% of the atoms' spin on one Ga and one Te, it has 2 Ga at 1.81 Å, where Te had 2 Ga at 2.56 Å, and lies 0.8 Å off the site, and one Ga atom has moved 1.7 Å off its site. Stiff modes rule the phonons' mean energy, so the Huang–Rhys factor is a lower bound. In our tests in GaN, this method's emission peaks were 0.15 to 0.9 eV too low.", "That near the conduction-band bottom, and at so high a charge, (0/−2) may not lie in the gap at all, given the error of the correction for the cell's size.", "The level (0/−2) lies inside r²SCAN's own conduction band, and would leave the gap if it moved with that edge to HSE06's. An electron that might trap itself beside it wasn't sought. Only the nearest neighbours are listed, so longer bonds may be left out."]}, "run_times": {"this_property": ["Our DFT code, r²SCAN single point, 2 runs (10 atoms): 14 s (36 k-points) and 27 s (5×5×5 k-mesh) on 4 vCPUs (AMD EPYC).", "Our DFT code, r²SCAN single point with band energies (10 atoms, 36 k-points, bands at 79 k-points): 18 s on 16 vCPUs (AMD EPYC).", "Our DFT code, r²SCAN single point with band energies, 3 runs (10 atoms): from 18 s (4×4×4 k-mesh, bands at 4 k-points) to 26 s (36 k-points, bands at 46 k-points) on 4 vCPUs (AMD EPYC), summing to 68 s.", "Our DFT code, HSE06 single point with band energies (10 atoms, 60 k-points, bands at 5 k-points): 5.0 min on 16 vCPUs (AMD EPYC).", "Our DFT code, r²SCAN DFPT Γ-point phonons, permittivity and Born charges with their ground state (10 atoms, 80 k-points, 6×6×6 k-mesh for the density and further k-points of its own for the field's response): 3.9 min on 16 vCPUs (AMD EPYC).", "pydefect, finite-size charge corrections, 17 runs: 2 to 3 s each on 4 vCPUs, summing to 43 s.", "Its runs, timed or not, include those on the perfect crystal, and any on an element, but not those behind its hull of competing phases."]}}